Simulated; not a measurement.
{"formula": "LaAs5", "space_group": "P2_1/m", "property": "electric field gradients and quadrupole couplings", "method": {"name": "r²SCAN", "program": "dft", "known_error": "In our tests on 74 crystals, 83 quadrupole couplings of various elements lay typically 10% from the measured ones, and within 25% four times in five, though small ones can be far off."}, "notes": ["The gradients are for atoms at rest. Vzz is the tensor's principal value of largest size. A coupling is the size of eQVzz/h, for the isotope's tabulated quadrupole moment Q (Stone, IAEA, INDC(NDS)-0833, 2021). A site's number counts its element's sites in the structure's order."], "caution": "The crystal's structure or ground state is in some doubt; see the notes after the results.", "structure": {"cell": {"a": 5.926, "b": 10.431, "c": 10.048, "beta": 105.26}, "sites": [["La", "2e", 0.0907, 0.25, 0.4465], ["La", "2e", 0.1451, 0.25, 0.988], ["As", "2e", 0.5521, 0.25, 0.3516], ["As", "2e", 0.6012, 0.25, 0.8754], ["As", "4f", 0.0693, 0.536, 0.846], ["As", "4f", 0.1383, 0.5447, 0.3824], ["As", "4f", 0.4563, 0.5824, 0.8201], ["As", "4f", 0.4942, 0.5999, 0.3199]], "relaxed_in": "r²SCAN", "starting_structure": "a guess, made by putting other elements into another crystal's structure, and relaxing or resizing it with learned potentials"}, "values": {"sites": {"La1": {"Vzz_1e21_V_per_m2": 10.2, "asymmetry": 0.23, "isotope": "139La", "quadrupole_coupling_size_MHz": 50.9, "highest_NQR_line_MHz": 10.8}, "La2": {"Vzz_1e21_V_per_m2": 10.9, "asymmetry": 0.55, "isotope": "139La", "quadrupole_coupling_size_MHz": 54.5, "highest_NQR_line_MHz": 11.3}, "As1": {"Vzz_1e21_V_per_m2": -28.1, "asymmetry": 0.3, "Vzz_axis": "at 89° to its shortest bond (to As)", "isotope": "75As", "quadrupole_coupling_size_MHz": 211, "highest_NQR_line_MHz": 107}, "As2": {"Vzz_1e21_V_per_m2": -27.9, "asymmetry": 0.17, "Vzz_axis": "along a", "isotope": "75As", "quadrupole_coupling_size_MHz": 210, "highest_NQR_line_MHz": 105}, "As3": {"Vzz_1e21_V_per_m2": -26.4, "asymmetry": 0.57, "Vzz_axis": "at 87° to its shortest bond (to As)", "isotope": "75As", "quadrupole_coupling_size_MHz": 198, "highest_NQR_line_MHz": 104}, "As4": {"Vzz_1e21_V_per_m2": -28.0, "asymmetry": 0.43, "Vzz_axis": "at 88° to its shortest bond (to As)", "isotope": "75As", "quadrupole_coupling_size_MHz": 210, "highest_NQR_line_MHz": 108}, "As5": {"Vzz_1e21_V_per_m2": -14.9, "asymmetry": 0.09, "Vzz_axis": "at 59° to its shortest bond (to As)", "isotope": "75As", "quadrupole_coupling_size_MHz": 112, "highest_NQR_line_MHz": 56.1}, "As6": {"Vzz_1e21_V_per_m2": -14.5, "asymmetry": 0.17, "Vzz_axis": "at 57° to its shortest bond (to As)", "isotope": "75As", "quadrupole_coupling_size_MHz": 109, "highest_NQR_line_MHz": 54.9}}}, "ground_state": {"method": "r²SCAN", "program": "dft", "energy_above_hull_meV_per_atom": 27, "magnetic_order": "none"}, "notes_on_the_results": {"notes": ["By Löwdin's projections, As1's p orbital along the axis of Vzz holds 1.47 electrons, and the two across it 1.02 each on average; As2's p orbital along the axis of Vzz holds 1.49 electrons, and the two across it 1.03 each on average; As4's p orbital along the axis of Vzz holds 1.48 electrons, and the two across it 1.00 each on average. These counts move charge from anions to cations, so they compare only between sites with like neighbours, and to about 0.03 electron. In our tests such counts followed large changes of a gradient, but not always those of about 10%.", "The remaining notes are on the crystal's structure and ground state.", "The crystal's distortion is lost on k-points that miss the zone's boundary, so those of its relaxation were chosen to include that boundary. In our tests on four trihalides with paired chains, that left the semilocal gap about 0.1 eV too wide.", "In r²SCAN, a gap as narrow as this crystal's is often half the real one, or less."]}, "run_times": {"this_property": ["r²SCAN single point with electric field gradients (24 atoms, 96 k-points): 46 s on 16 vCPUs (Intel Xeon).", "r²SCAN single point (24 atoms, 96 k-points): 73 s on 16 vCPUs (Intel Xeon).", "Together these used 32 vCPU-minutes."]}}